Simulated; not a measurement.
{"formula": "Ba3Al2(PO4)4", "space_group": "P-1", "property": "band gap", "method": {"name": "HSE06, without phonons or spin–orbit coupling, but for the values that name the coupling", "program": "dft"}, "notes": ["Coordinates of k are in the reciprocal axes of the conventional cell."], "values": {"band_gap_eV": 6.91, "gap_type": "indirect, but nearly direct", "valence_top_at": "zone-boundary point k = (0, 0, 0.5)", "conduction_bottom_at": "Γ", "least_direct_gap_eV": 6.94, "least_direct_gap_at": "Γ", "band_gap_with_spin_orbit_eV": 6.91}, "structure": {"cell": {"a": 8.916, "b": 9.372, "c": 9.73, "alpha": 108.01, "beta": 93.36, "gamma": 108.02}, "sites": [["Ba", "2i", 0.0093, 0.2561, 0.1026], ["Ba", "2i", 0.3686, 0.6742, 0.6449], ["Ba", "2i", 0.423, 0.1934, 0.9267], ["Al", "2i", 0.195, 0.727, 0.2771], ["Al", "2i", 0.2388, 0.225, 0.5251], ["P", "2i", 0.1496, 0.911, 0.5974], ["P", "2i", 0.1642, 0.4441, 0.8223], ["P", "2i", 0.2777, 0.0355, 0.1917], ["P", "2i", 0.3991, 0.543, 0.2941], ["O", "2i", 0.0182, 0.5701, 0.1874], ["O", "2i", 0.0298, 0.1283, 0.4317], ["O", "2i", 0.1731, 0.0609, 0.0784], ["O", "2i", 0.1914, 0.8636, 0.1912], ["O", "2i", 0.1895, 0.3827, 0.6604], ["O", "2i", 0.1977, 0.3445, 0.9078], ["O", "2i", 0.2008, 0.88, 0.7342], ["O", "2i", 0.2056, 0.8044, 0.4671], ["O", "2i", 0.2521, 0.4755, 0.3577], ["O", "2i", 0.2438, 0.0872, 0.6178], ["O", "2i", 0.2536, 0.6242, 0.8872], ["O", "2i", 0.3032, 0.1549, 0.3477], ["O", "2i", 0.3638, 0.6716, 0.2355], ["O", "2i", 0.4382, 0.4194, 0.1756], ["O", "2i", 0.4419, 0.049, 0.1478], ["O", "2i", 0.4548, 0.3625, 0.58]], "relaxed_in": "r²SCAN", "starting_structure": "a calculated one from the Open Quantum Materials Database"}, "ground_state": {"method": "r²SCAN", "program": "dft", "energy_above_hull_meV_per_atom": 0, "band_gap_eV": 5.78, "magnetic_order": "none"}, "notes_on_the_results": {"notes": ["Spin–orbit coupling doesn't change the gap in r²SCAN on this structure, and so is taken not to change HSE06's."], "on_the_method": {"known_error": "In our tests on 19 crystals other than halides to which it gave over 6 eV, HSE06 missed the measured gap, mostly an edge of absorption, by 0.65 eV on average, and was usually too narrow."}}, "run_times": {"this_property": ["HSE06 single point with band energies (50 atoms, 8 k-points, bands at 4 k-points): 39 s on 32 vCPUs (AMD EPYC).", "r²SCAN+SOC single point with band energies (50 atoms, 18 k-points, with a search for the band edges over many further k-points): 66 s on 16 vCPUs (AMD EPYC).", "Together these used 38 vCPU-minutes.", "Of these, the runs added for a study of the band edges with spin–orbit coupling (methods run: r²SCAN+SOC) used 18 vCPU-minutes.", "A calculation may also rest on runs that weren't added for it."]}}